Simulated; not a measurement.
{"formula": "NaCaB5O6(OH)6·5H2O", "space_group": "P-1", "property": "relaxed structure and ground state", "method": {"name": "vdW-DF2", "program": "VASP 6.6.1", "in_general": "The crystal is relaxed with density functional theory in VASP, a plane-wave PAW code, using vdW-DF2, a nonlocal van der Waals functional, with spin. DFT starts from a learned potential's guess (PET-MAD or PET-OMat) where that lies near the starting structure, and from the starting structure too where the guess goes far. A few collinear magnetic orders are tried wherever a moment survives, and the relaxation keeps the starting symmetry unless such an order lowers it. All this is at 0 K, for perfectly ordered crystals, without zero-point energy, spin–orbit coupling or a Hubbard U. VASP gives the energies, forces and stresses, and our own optimiser moves the atoms and the cell, with the stress corrected for the finite cutoff."}, "structure": {"cell": {"a": 6.76, "b": 8.884, "c": 13.052, "alpha": 105.28, "beta": 90.61, "gamma": 108.67}, "sites": [["Na", "2i", 0.2453, 0.4787, 0.001], ["Ca", "2i", 0.301, 0.1431, 0.5256], ["H", "2i", 0.038, 0.7891, 0.5516], ["H", "2i", 0.0865, 0.5778, 0.8416], ["H", "2i", 0.0741, 0.086, 0.7095], ["H", "2i", 0.0918, 0.1046, 0.9188], ["H", "2i", 0.1265, 0.1475, 0.1131], ["H", "2i", 0.119, 0.396, 0.323], ["H", "2i", 0.1435, 0.8241, 0.8158], ["H", "2i", 0.1867, 0.4352, 0.6307], ["H", "2i", 0.2986, 0.0754, 0.7286], ["H", "2i", 0.3265, 0.1876, 0.9694], ["H", "2i", 0.2873, 0.5819, 0.4803], ["H", "2i", 0.3254, 0.8078, 0.0891], ["H", "2i", 0.3331, 0.8015, 0.9655], ["H", "2i", 0.4285, 0.5322, 0.642], ["H", "2i", 0.4008, 0.3654, 0.8059], ["H", "2i", 0.4911, 0.4435, 0.1767], ["B", "2i", 0.1035, 0.6525, 0.2283], ["B", "2i", 0.2215, 0.7648, 0.4254], ["B", "2i", 0.2129, 0.1885, 0.2759], ["B", "2i", 0.3321, 0.9499, 0.3], ["B", "2i", 0.4308, 0.8251, 0.7695], ["O", "2i", -0.0001, 0.4794, 0.8618], ["O", "2i", 0.0649, 0.1105, 0.1737], ["O", "2i", 0.0767, 0.8409, 0.4933], ["O", "2i", 0.0933, 0.6285, 0.3287], ["O", "2i", 0.151, 0.3154, 0.3523], ["O", "2i", 0.1843, 0.1944, 0.978], ["O", "2i", 0.2099, 0.8003, 0.2103], ["O", "2i", 0.2114, 0.0644, 0.3317], ["O", "2i", 0.2247, 0.1465, 0.7101], ["O", "2i", 0.2474, 0.765, 0.8164], ["O", "2i", 0.318, 0.4318, 0.6003], ["O", "2i", 0.3392, 0.7006, 0.4893], ["O", "2i", 0.3793, 0.8987, 0.3934], ["O", "2i", 0.3918, 0.7736, 0.0239], ["O", "2i", 0.4323, 0.2631, 0.2428], ["O", "2i", 0.4679, 0.9687, 0.7412], ["O", "2i", 0.4843, 0.4685, 0.8591]], "relaxed_in": "vdW-DF2", "starting_structure": "a measured one from the Crystallography Open Database", "before_relaxation": {"space_group": "P-1", "cell": {"a": 6.678, "b": 8.816, "c": 12.87, "alpha": 104.98, "beta": 90.36, "gamma": 109.05}, "sites": [["Na", "2i", 0.2438, 0.4774, 0.0015], ["Ca", "2i", 0.3042, 0.1422, 0.5256], ["H", "2i", 0.025, 0.807, 0.545], ["H", "2i", 0.078, 0.555, 0.842], ["H", "2i", 0.088, 0.092, 0.718], ["H", "2i", 0.113, 0.12, 0.931], ["H", "2i", 0.122, 0.134, 0.127], ["H", "2i", 0.128, 0.379, 0.331], ["H", "2i", 0.147, 0.811, 0.813], ["H", "2i", 0.229, 0.439, 0.627], ["H", "2i", 0.285, 0.086, 0.73], ["H", "2i", 0.294, 0.192, 0.973], ["H", "2i", 0.302, 0.603, 0.478], ["H", "2i", 0.336, 0.798, 0.078], ["H", "2i", 0.338, 0.809, 0.979], ["H", "2i", 0.418, 0.513, 0.634], ["H", "2i", 0.421, 0.392, 0.816], ["H", "2i", 0.487, 0.445, 0.165], ["B", "2i", 0.1005, 0.6536, 0.23], ["B", "2i", 0.2166, 0.7656, 0.4263], ["B", "2i", 0.2179, 0.1891, 0.276], ["B", "2i", 0.3315, 0.9494, 0.2998], ["B", "2i", 0.4276, 0.8263, 0.7697], ["O", "2i", 0.0025, 0.4776, 0.8597], ["O", "2i", 0.0631, 0.1132, 0.1772], ["O", "2i", 0.0735, 0.842, 0.4932], ["O", "2i", 0.0888, 0.6299, 0.3308], ["O", "2i", 0.1639, 0.3183, 0.3531], ["O", "2i", 0.185, 0.1925, 0.9794], ["O", "2i", 0.2071, 0.8015, 0.211], ["O", "2i", 0.216, 0.065, 0.3323], ["O", "2i", 0.224, 0.1462, 0.7106], ["O", "2i", 0.2405, 0.7617, 0.813], ["O", "2i", 0.3302, 0.4293, 0.6021], ["O", "2i", 0.3317, 0.7008, 0.4915], ["O", "2i", 0.3792, 0.8976, 0.3934], ["O", "2i", 0.3893, 0.7748, 0.0235], ["O", "2i", 0.4333, 0.2591, 0.2398], ["O", "2i", 0.4664, 0.9711, 0.7424], ["O", "2i", 0.487, 0.4707, 0.8586]]}}, "values": {"volume_Å3_per_atom": 8.91, "density_g_per_cm3": 1.89, "formation_energy_eV_per_atom": -1.689, "band_gap_eV": 4.69, "least_direct_gap_eV": 4.74, "magnetic_order": "none"}, "measured": ["Measured at an unlisted temperature: a = 6.678 Å, b = 8.816 Å, c = 12.870 Å, α = 104.98°, β = 90.36° and γ = 109.05° (Ghose et al., American Mineralogist 63, 160, 1978; COD 9000600). The relaxed volume is 3.5% larger. In the measured cell, the relaxed fractional coordinates put every atom but H within 0.10 Å of its measured place, and every H within 0.28 Å. A measured place of H is often rough, above all where it was found with X-rays, which hardly see H and put it too near the atom that it is bonded to."], "notes_on_the_results": {"notes": ["Relaxed NaCaB₅O₆(OH)₆·5H₂O: space group P-1, 80 atoms in the primitive cell, 8.91 Å³ per atom, 1.89 g/cm³", "Neighbours: Na has 6 O at 2.36 to 2.49 Å [NaO₆ octahedron, angles 82 to 104°]. Ca has 8 O at 2.42 to 2.62 Å. H1, H2, H3, H4, H5, H8, H10, H12, H13, H14, H15 and H16 have 1 O at 0.98 to 0.99 Å, and face 1 O at 1.78 to 1.99 Å (O–H···O 153 to 178°). H6 has 1 O at 0.97 Å, and faces 1 O at 2.11 Å (O–H···O 155°). H7 and H9 have 1 O at 0.99 to 1.00 Å, and face 1 O at 1.68 to 1.73 Å (O–H···O 167°). H11 has 1 O at 0.97 Å, and faces 1 O at 2.35 Å (O–H···O 130°). B1 and B5 have 3 O at 1.36 to 1.41 Å. B2, B3 and B4 have 4 O at 1.47 to 1.54 Å. O1 has 1 H at 0.99 Å, 1 B at 1.41 Å and 2 Na at 2.45 and 2.49 Å. O2, O5 and O10 have 1 H at 0.97 to 1.00 Å and 1 B at 1.40 to 1.52 Å. O3 has 1 H at 0.98 Å, 1 B at 1.53 Å and 2 Ca at 2.54 and 2.62 Å. O4, O7, O15 and O16 have 2 B at 1.36 to 1.54 Å (120 to 123° apart). O6 and O14 have 2 H at 0.98 to 0.99 Å (106 to 109° apart) and 1 Na at 2.36 to 2.42 Å. O8 has 2 B at 1.47 and 1.48 Å (122° apart) and 1 Ca at 2.45 Å. O9 and O11 have 2 H at 0.98 to 0.99 Å (105 to 106° apart) and 1 Ca at 2.46 Å. O12 has 1 H at 0.97 Å, 1 B at 1.48 Å and 1 Ca at 2.42 Å. O13 has 2 B at 1.47 and 1.48 Å (121° apart) and 2 Ca at 2.57 and 2.60 Å. O17 has 2 H at 0.98 Å (106° apart) and 2 Na at 2.41 and 2.47 Å (Na–O–Na 86°). The shortest Na–Na distance is 3.34 Å and Ca–Ca 3.99 Å.", "The strongest bonds, judged by their lengths, form layers, and the shortest contact between those is H–O at 1.79 Å. Between atoms other than H it is O–O at 2.77 Å.", "DFT ends in this structure both from the starting structure and from a learned potential's guess.", "Formation energy: −1.689 eV per atom, from bcc Na (space group Im-3m), fcc Ca (space group Fm-3m), H₂ molecules, α-rhombohedral B (space group R-3m) and O₂ molecules.", "Magnetism: no moments survive from a start with parallel spins.", "Band gap (vdW-DF2): 4.69 eV, indirect, from the zone-boundary point k = (0, 0.5, −0.5) to Γ. The least direct gap is 4.74 eV, at Γ. Here k is in the reciprocal axes of the conventional cell."]}, "run_times": {"this_calculation": ["The learned potential PET-MAD, first guess at the structure, which DFT may not use (80 atoms): 41 s on 4 vCPUs (AMD EPYC).", "VASP, vdW-DF2 single point, 2 runs (80 atoms, 8 k-points, spin-polarised, light settings): 5.8 to 9.0 min each on 32 vCPUs.", "The learned potential PET-OMat, finite-difference Hessian to precondition DFT's relaxation, 4 runs (80 atoms): 40 to 62 s each on 4 vCPUs, summing to 3.3 min.", "VASP, vdW-DF2 relaxation, 3 runs (80 atoms): from 13 min (6 k-points, 5 steps) to 37 min (8 k-points, 10 steps) on 32 vCPUs (AMD EPYC), summing to 78 min.", "VASP, vdW-DF2 relaxation, unconverged (80 atoms, 6 k-points, 26 steps): 94 min on 32 vCPUs (AMD EPYC).", "VASP, vdW-DF2 single point with band energies (80 atoms, 18 k-points, bands at 123 k-points): 82 min on 32 vCPUs (AMD EPYC).", "Together these used 143 vCPU-hours."]}}